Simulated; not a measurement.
{"formula": "Sr3Pt3Ga", "space_group": "C2/m", "property": "plasma frequency and Fermi velocity", "method": {"name": "r²SCAN", "program": "The DFT code and BoltzTraP2 26.3.1", "known_error": "In our tests on 28 metals, its plasma frequencies missed the measured ones by 13% in the median and were mostly too high, most of all in the magnets Fe and FeSn, at 1.7 and 2.6 times the measured."}, "notes": ["BoltzTraP2 interpolated the bands from 3946 irreducible k-points. The sums over the Fermi surface are at 300 K, without spin–orbit coupling. The plasma frequency is Drude's, unscreened. All electrons are taken to have one mean free path λ, which isn't calculated. Correlations that make electrons heavier are left out."], "values": {"plasma_frequency_eV": 2.62, "rms_fermi_velocity_1e5_m_per_s": 4.18, "resistivity_times_mean_free_path_1e-16_ohm_m2": 33.0, "lowest_plasma_frequency_eV": 2.14, "highest_plasma_frequency_eV": 2.89, "resistivity_times_mean_free_path_along_best_axis_1e-16_ohm_m2": 26.9, "resistivity_times_mean_free_path_along_worst_axis_1e-16_ohm_m2": 46.9}, "structure": {"cell": {"a": 11.182, "b": 4.419, "c": 15.127, "beta": 111.49}, "sites": [["Sr", "4i", 0.0234, 0, 0.3804], ["Sr", "4i", 0.1017, 0, 0.9239], ["Sr", "4i", 0.2501, 0, 0.229], ["Pt", "4i", 0.3608, 0, 0.459], ["Pt", "4i", 0.3903, 0, 0.9201], ["Pt", "4i", 0.4365, 0, 0.7546], ["Ga", "4i", 0.2598, 0, 0.5909]], "relaxed_in": "r²SCAN", "starting_structure": "a calculated one from the Alexandria database"}, "ground_state": {"method": "r²SCAN", "program": "dft", "energy_above_hull_meV_per_atom": 34, "magnetic_order": "none"}, "notes_on_the_results": {"notes": ["The plasma frequency is 2.89 eV along b, 2.76 at 16° from the normal to the ab plane and 2.14 at 16° from a, with a root mean square of 2.62. On their own k-mesh, these sums have 0.37 states per eV and atom at the Fermi level.", "The resistivity times λ is 26.9 × 10⁻¹⁶ Ω m² at 5° from [101], 30.9 along b and 46.9 at 14° from [10−1], with a harmonic mean of 33.0."]}, "run_times": {"this_property": ["r²SCAN single point with band energies, 13 runs (14 atoms, 144 k-points): from 19 s (bands at 64 k-points) to 79 s (bands at 987 k-points) on 16 vCPUs, summing to 11 min.", "BoltzTraP2, band interpolation and Boltzmann transport, 4 runs (14 atoms, 6 bands): from 2 s (64 irreducible k-points) to 7 s (1,256 irreducible k-points) on 4 vCPUs (AMD EPYC), summing to 14 s.", "BoltzTraP2, band interpolation and Boltzmann transport (14 atoms, 6 bands, 3,946 irreducible k-points): 39 s on 32 vCPUs (AMD EPYC).", "Together these used 3.3 vCPU-hours."]}}